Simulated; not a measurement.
{"material": "amorphous SiO₂/largely crystalline HfO₂ with an oxide layer of 75% Li and 25% Ta", "family": "dipole layers between amorphous silica and largely crystalline hafnia", "design": {"dopant": "Ta", "codopant": "Li", "share": 75}, "added_cations_1e14_per_cm2": {"Li": 5.44, "Ta": 1.81}, "method": "Learned potentials made this structure. NEP89 quenched the two films, and PET-MAD relaxed them, and then, with every mass set to 25 u, melted the middle of the stack at 5000 K, held it at 3200 K for 4.5 ps, cooled it to 1400 K in 9 ps and then to 100 K, and relaxed it. r²SCAN at 500 eV (PAW, Γ point, dipole correction) then relaxed it for up to 12 steps, towards 0.12 eV/Å. Atoms tagged 0 stayed where the potentials put them, and those tagged 2 moved as one body. The undoped stacks' and crystalline oxides' values were calculated beforehand in the DFT code, with the same PAW files. A threshold shift is the vacuum step of a blank, which is the same stack with a layer of HfO₂, less this stack's.", "check_against_measurements": "This method missed its check: for six elements, differences between mean shifts were 0.32 V off, where 0.25 was allowed and predicting no change gives 0.44. That supports a large change's direction, and not its size. The other quantities are unchecked. No measured shift was compared for Li.", "limits": "There is no silicon channel, gate metal or fixed charge, and the layer was put at the interface by hand. The potentials have no explicit long-range electrostatics. PET-MAD's energies favour large dipoles more than r²SCAN's do, so it probably exaggerates differences between layers. The slab's free faces can set its gap. The melt's height is fixed by an assumed volume for each oxide, which the added thickness mostly repeats.", "note": "This is one small glass. Its step scatters from glass to glass by 0.6 to 1.2 V, depending on the layer, so only the mean of many is a prediction. A state's shares are as the DFT code divides it among the atoms, and another division would give other shares.", "zero_of_the_shifts": "The blank only adds HfO₂ to HfO₂, which should shift nothing, yet its vacuum step lies 0.26 ± 0.05 V from that of the stack with no layer, for an unknown cause. So the zero of these shifts is unsure by about that much, and those from the blank were mostly more negative than the measured ones.", "threshold_shift_of_all_cells_V": {"mean": -0.899, "standard_error": 0.077, "cells": 127, "mean_from_the_stack_with_no_layer": -0.644}, "r2SCAN": {"vacuum_step_hafnia_less_silica_eV": 0.364, "slab_gap_eV": 3.964, "highest_filled_state_shares": {"Si": 0.0, "O": 0.95, "Hf": 0.05, "Li": 0.0, "Ta": 0.0}, "lowest_empty_state_shares": {"Si": 0.24, "O": 0.68, "Hf": 0.03, "Li": 0.02, "Ta": 0.03}, "threshold_shift_V": -1.737, "largest_force_left_eV_per_angstrom": 0.09, "dopants": {"Li": {"effective_coordination_number": 3.5, "oxygen_bond_angstrom": 1.972, "share_of_its_oxygens_on_Si": 0.4, "share_of_its_oxygens_on_Hf": 0.55}, "Ta": {"effective_coordination_number": 5.26, "oxygen_bond_angstrom": 1.958, "share_of_its_oxygens_on_Si": 0.27, "share_of_its_oxygens_on_Hf": 0.64}}, "Si_O_Si_bridges": 42, "oxygens_on_one_Si": 12, "O_O_bonds": 0}, "structure_from_the_learned_potentials": {"cell_angstrom": [10.5, 10.5, 28.0], "elements": "Si Si Si O Si O Si O O O O Si Si Si Si O O Si O Si Si O O Si O Si O O Si O O Si O Si O Si Si O Si Si Si O O O O O O O O Si O O O O Si O O O O O O O O O O O O O O O O O O Hf Hf O O O O O O O O O Hf O O O O O O O O Hf O O O Hf O Hf O O Hf O Hf Hf Hf O O O Hf O O Hf Hf O O Hf O O Hf Hf O O O Hf Hf O O Hf Hf O Hf O O O O Hf Hf O O Hf O O O Li Li O Li O Li Ta O O Li Ta O Li O O", "tags": "1011110001110111010111011010011010000100011100000101010010010000010101112111121121112221222121112212112211222222221122221121211112112121121212211111111111111111", "positions_angstrom": [[10.21, 3.537, 12.761], [4.583, 10.281, 6.17], [3.804, 5.639, 10.993], [2.865, 8.92, 11.146], [8.87, 7.647, 12.08], [8.401, 3.891, 10.096], [7.96, 3.932, 8.556], [3.571, 0.845, 5.412], [2.392, 4.998, 7.674], [9.853, 0.681, 13.778], [6.015, 7.031, 9.723], [6.062, 7.329, 11.321], [2.43, 1.911, 5.929], [1.853, 10.018, 10.565], [5.013, 2.984, 10.513], [0.926, 0.175, 11.723], [4.439, 0.126, 7.773], [2.834, 3.398, 12.602], [9.932, 1.533, 7.428], [8.111, 2.441, 10.836], [7.091, 9.646, 12.907], [4.656, 6.705, 11.914], [4.771, 2.489, 8.951], [0.945, 9.286, 16.573], [4.95, 4.596, 10.477], [3.667, 1.329, 8.575], [3.154, 6.381, 9.741], [2.744, 3.464, 5.501], [8.448, 7.494, 6.727], [5.548, 7.804, 16.624], [2.778, 0.646, 9.762], [3.612, 7.319, 6.457], [2.705, 4.84, 11.844], [7.721, 10.218, 5.989], [0.664, 5.128, 5.808], [2.115, 6.365, 8.506], [6.062, 6.389, 8.196], [9.105, 2.446, 12.079], [2.249, 4.91, 6.049], [8.604, 1.15, 8.282], [9.87, 1.815, 5.825], [3.891, 2.541, 11.627], [8.428, 9.229, 12.012], [5.859, 8.857, 11.977], [9.361, 3.34, 5.487], [0.924, 1.578, 5.36], [7.606, 2.42, 8.097], [9.434, 7.773, 8.005], [8.337, 8.736, 5.687], [10.353, 7.877, 9.32], [4.711, 6.505, 7.336], [6.488, 2.48, 10.997], [7.852, 10.403, 7.601], [6.86, 0.691, 12.96], [9.651, 4.77, 6.231], [9.295, 4.494, 7.804], [0.671, 6.459, 9.157], [6.132, 10.405, 5.643], [3.072, 6.178, 5.401], [1.295, 2.732, 12.838], [4.128, 8.732, 5.871], [7.008, 7.414, 7.421], [8.808, 6.131, 5.897], [6.715, 4.896, 8.185], [2.352, 7.602, 7.467], [2.649, 7.562, 13.955], [8.712, 0.802, 5.245], [10.422, 4.8, 11.9], [2.51, 1.845, 7.556], [0.744, 9.204, 9.538], [7.372, 8.88, 14.312], [8.683, 1.153, 9.927], [8.629, 1.579, 22.681], [4.958, 6.747, 18.217], [8.8, 10.275, 18.505], [9.69, 8.542, 19.109], [10.409, 10.449, 17.133], [8.599, 3.33, 20.727], [7.149, 3.788, 17.462], [9.668, 3.202, 16.912], [0.944, 8.565, 22.755], [4.54, 8.563, 19.079], [7.163, 0.64, 15.793], [9.585, 5.093, 18.982], [4.754, 5.067, 21.211], [8.633, 8.571, 22.691], [8.596, 10.318, 20.735], [1.463, 1.693, 15.439], [5.873, 3.32, 20.915], [3.383, 1.572, 22.693], [8.602, 6.829, 20.726], [4.737, 1.644, 19.081], [0.629, 6.824, 20.926], [3.49, 3.198, 18.642], [1.273, 5.359, 15.253], [8.844, 5.947, 16.456], [3.385, 8.562, 22.681], [7.343, 6.82, 22.307], [3.794, 5.978, 16.608], [10.009, 5.075, 21.212], [9.56, 3.731, 14.218], [2.28, 1.429, 18.483], [7.338, 3.325, 22.307], [3.35, 6.801, 20.733], [8.33, 4.178, 15.703], [3.719, 10.344, 18.485], [10.009, 8.57, 21.224], [3.344, 10.324, 20.736], [3.344, 3.312, 20.727], [3.383, 5.058, 22.687], [10.01, 1.573, 21.219], [0.942, 1.573, 22.75], [0.94, 5.073, 22.745], [7.341, 10.322, 22.315], [0.824, 7.166, 14.62], [4.325, 3.068, 16.783], [0.621, 3.323, 20.929], [2.094, 10.318, 22.325], [6.194, 8.568, 22.739], [0.622, 10.32, 20.941], [8.577, 3.222, 18.69], [2.976, 4.418, 15.806], [6.188, 5.071, 22.736], [1.075, 9.478, 14.934], [8.63, 5.079, 22.678], [8.678, 6.877, 18.286], [6.153, 2.01, 16.858], [7.778, 8.982, 17.381], [6.772, 3.052, 15.068], [2.093, 6.815, 22.318], [3.739, 8.922, 12.984], [2.355, 9.447, 17.318], [4.752, 1.572, 21.217], [0.424, 7.75, 16.552], [6.19, 1.578, 22.74], [9.96, 1.65, 19.035], [9.847, 7.318, 13.289], [4.761, 8.566, 21.214], [0.778, 1.931, 17.291], [5.868, 10.322, 20.931], [1.844, 3.79, 17.464], [2.093, 3.319, 22.316], [5.875, 6.817, 20.916], [4.469, 4.93, 19.084], [7.447, 6.803, 11.984], [0.3, 5.091, 17.076], [8.152, 1.304, 14.293], [5.076, 0.102, 17.013], [9.992, 5.321, 10.316], [3.539, 3.612, 14.02], [9.577, 0.321, 11.898], [1.162, 0.672, 13.836], [6.85, 6.429, 18.51], [4.88, 9.205, 14.603], [3.996, 7.616, 15.543], [6.33, 9.37, 15.904], [7.496, 1.414, 18.372], [5.839, 2.103, 13.64], [9.499, 7.41, 10.604], [2.99, 0.175, 13.33]]}, "structure_after_r2SCAN": {"cell_angstrom": [10.5, 10.5, 28.0], "elements": "Si Si Si O Si O Si O O O O Si Si Si Si O O Si O Si Si O O Si O Si O O Si O O Si O Si O Si Si O Si Si Si O O O O O O O O Si O O O O Si O O O O O O O O O O O O O O O O O O Hf Hf O O O O O O O O O Hf O O O O O O O O Hf O O O Hf O Hf O O Hf O Hf Hf Hf O O O Hf O O Hf Hf O O Hf O O Hf Hf O O O Hf Hf O O Hf Hf O Hf O O O O Hf Hf O O Hf O O O Li Li O Li O Li Ta O O Li Ta O Li O O", "tags": "1011110001110111010111011010011010000100011100000101010010010000010101112111121121112221222121112212112211222222221122221121211112112121121212211111111111111111", "positions_angstrom": [[10.283, 3.431, 12.742], [4.583, 10.281, 6.17], [3.812, 5.56, 10.997], [2.91, 8.844, 11.09], [8.866, 7.55, 12.071], [8.406, 3.865, 10.096], [7.96, 3.932, 8.556], [3.571, 0.845, 5.412], [2.392, 4.998, 7.674], [9.886, 0.579, 13.785], [5.998, 7.014, 9.71], [6.063, 7.26, 11.31], [2.43, 1.911, 5.929], [1.888, 9.951, 10.554], [5.05, 2.933, 10.513], [0.957, 0.078, 11.722], [4.439, 0.126, 7.773], [2.877, 3.264, 12.568], [9.932, 1.533, 7.428], [8.143, 2.404, 10.834], [7.103, 9.528, 12.876], [4.666, 6.63, 11.91], [4.771, 2.489, 8.951], [1.03, 8.996, 16.466], [4.99, 4.546, 10.496], [3.667, 1.329, 8.575], [3.147, 6.308, 9.75], [2.744, 3.464, 5.501], [8.448, 7.494, 6.727], [5.661, 7.416, 16.518], [2.771, 0.607, 9.736], [3.612, 7.319, 6.457], [2.748, 4.729, 11.856], [7.721, 10.218, 5.989], [0.664, 5.128, 5.808], [2.115, 6.365, 8.506], [6.062, 6.389, 8.196], [9.176, 2.359, 12.037], [2.249, 4.91, 6.049], [8.604, 1.15, 8.282], [9.87, 1.815, 5.825], [3.9, 2.429, 11.552], [8.443, 9.137, 11.972], [5.869, 8.786, 11.922], [9.361, 3.34, 5.487], [0.924, 1.578, 5.36], [7.606, 2.42, 8.097], [9.434, 7.773, 8.005], [8.337, 8.736, 5.687], [10.346, 7.838, 9.328], [4.711, 6.505, 7.336], [6.519, 2.418, 10.994], [7.852, 10.403, 7.601], [6.868, 0.569, 12.955], [9.651, 4.77, 6.231], [9.295, 4.494, 7.804], [0.665, 6.428, 9.132], [6.132, 10.405, 5.643], [3.072, 6.178, 5.401], [1.345, 2.623, 12.809], [4.128, 8.732, 5.871], [7.008, 7.414, 7.421], [8.808, 6.131, 5.897], [6.715, 4.896, 8.185], [2.352, 7.602, 7.467], [2.652, 7.338, 13.856], [8.712, 0.802, 5.245], [10.503, 4.706, 11.89], [2.51, 1.845, 7.556], [0.753, 9.151, 9.538], [7.396, 8.674, 14.222], [8.693, 1.122, 9.91], [8.733, 1.219, 22.608], [5.044, 6.392, 18.141], [8.889, 9.929, 18.434], [9.79, 8.207, 19.031], [10.5, 10.139, 17.061], [8.703, 2.97, 20.653], [7.2, 3.445, 17.443], [9.721, 2.874, 16.842], [1.048, 8.205, 22.681], [4.634, 8.213, 18.994], [7.282, 0.298, 15.821], [9.681, 4.736, 18.92], [4.857, 4.707, 21.137], [8.736, 8.212, 22.617], [8.7, 9.958, 20.661], [1.561, 1.536, 15.397], [5.977, 2.961, 20.841], [3.487, 1.212, 22.62], [8.706, 6.469, 20.652], [4.834, 1.288, 18.99], [0.733, 6.464, 20.852], [3.578, 2.852, 18.584], [1.365, 5.043, 15.156], [8.931, 5.641, 16.436], [3.488, 8.202, 22.608], [7.447, 6.46, 22.234], [3.873, 5.618, 16.522], [10.113, 4.716, 21.139], [9.611, 3.617, 14.181], [2.366, 1.083, 18.421], [7.441, 2.965, 22.234], [3.454, 6.441, 20.66], [8.368, 3.892, 15.691], [3.782, 9.987, 18.434], [10.113, 8.21, 21.15], [3.447, 9.964, 20.663], [3.448, 2.952, 20.654], [3.486, 4.698, 22.614], [10.113, 1.213, 21.146], [1.046, 1.213, 22.676], [1.043, 4.713, 22.672], [7.444, 9.962, 22.242], [0.871, 6.827, 14.521], [4.39, 2.713, 16.712], [0.725, 2.963, 20.855], [2.198, 9.959, 22.251], [6.297, 8.208, 22.665], [0.726, 9.96, 20.868], [8.651, 2.875, 18.637], [3.032, 4.063, 15.773], [6.292, 4.712, 22.663], [1.127, 9.289, 14.841], [8.733, 4.72, 22.604], [8.758, 6.534, 18.28], [6.23, 1.657, 16.858], [7.844, 8.635, 17.339], [6.86, 2.704, 15.044], [2.196, 6.455, 22.244], [3.75, 8.761, 12.975], [2.438, 9.118, 17.221], [4.856, 1.212, 21.143], [0.519, 7.461, 16.409], [6.294, 1.218, 22.666], [10.054, 1.313, 18.966], [9.856, 7.174, 13.244], [4.864, 8.206, 21.141], [0.853, 1.629, 17.27], [5.972, 9.962, 20.857], [1.911, 3.474, 17.457], [2.197, 2.959, 22.242], [5.979, 6.457, 20.843], [4.572, 4.574, 19.006], [7.438, 6.705, 11.96], [0.352, 4.743, 17.044], [8.134, 1.117, 14.331], [5.148, -0.262, 16.949], [10.018, 5.279, 10.336], [3.66, 3.387, 13.95], [9.601, 0.246, 11.932], [1.2, 0.489, 13.837], [6.927, 6.079, 18.447], [4.92, 8.893, 14.559], [4.122, 7.228, 15.414], [6.399, 9.042, 15.885], [7.578, 1.07, 18.365], [5.806, 1.962, 13.638], [9.487, 7.316, 10.583], [3.039, 0.027, 13.318]]}, "run_times": ["melt and quench of 2 cells with the learned potential PET-MAD, 64 runs (160 atoms): 2,686 to 5,239 s each on 4 vCPUs (AMD EPYC, Intel Xeon).", "r²SCAN relaxation, 127 runs (160 atoms): 99 to 911 s each on 16 vCPUs (AMD EPYC, Intel Xeon).", "HSE06 single point, 3 runs (160 atoms): 622 to 738 s each on 16 vCPUs (Intel Xeon)."]}